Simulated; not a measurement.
{"formula": "La2Be2GeO7", "space_group": "P-42_1m", "property": "Pockels effect", "method": {"name": "r²SCAN perturbation theory for χ⁽²⁾, the Raman tensors, the Born charges and the vibrations at Γ, in a clamped cell at 0 K and at low optical frequency", "program": "The DFT code, with our own scripts for combining those by Veithen, Gonze and Ghosez's formula", "known_error": "In our tests on ten bulk crystals with gaps over 1.5 eV in r²SCAN, a main entry was typically 16% from the measured one and 0.6 to 1.3 times it, but three or four times off against films of AlN and GaN, and other entries were rougher."}, "notes": ["r is in Voigt's notation, with x, y and z along a, b and c. Symmetry gives the entries that aren't listed, and all change sign in the inverted crystal.", "Each largest value is over all polarisations of the light and directions of the field. The field's sense, which isn't given, is the one that makes r positive, and its parts' signs follow that.", "A field E changes the refractive index n by −n³rE/2.", "A direction in square brackets is a lattice vector's.", "The remaining notes are on the crystal's structure and ground state.", "The gap in r²SCAN is typically 20 to 30% too narrow, by our tests."], "structure": {"cell": {"a": 7.682, "c": 4.959}, "sites": [["La", "4e", 0.1608, 0.6608, 0.498], ["Be", "4e", 0.3672, 0.8672, 0.0372], ["Ge", "2a", 0, 0, 0], ["O", "2c", 0, 0.5, 0.8357], ["O", "4e", 0.3577, 0.8577, 0.7191], ["O", "8f", 0.077, 0.1735, 0.803]], "relaxed_in": "r²SCAN", "starting_structure": "a measured one from the Crystallography Open Database"}, "values": {"largest_r_pm_per_V": 0.34, "largest_n3r_pm_per_V": 2.35, "largest_n3r_over_the_permittivity_along_the_field_pm_per_V": 0.19, "of_the_largest_r": {"light_polarised": "at θ = 50° from z and φ = 45° from x", "field": "along [111]", "electrons_part_pm_per_V": 0.15, "ions_part_pm_per_V": 0.19, "clamped_permittivity_along_the_field": 13.3, "vibrations_that_give_most": [{"frequency_cm-1": 235, "part_pm_per_V": 0.27, "kinetic_energy": "82% on O"}, {"frequency_cm-1": 370, "part_pm_per_V": -0.24, "kinetic_energy": "85% on O"}, {"frequency_cm-1": 268, "part_pm_per_V": -0.18, "kinetic_energy": "91% on O"}]}, "of_the_largest_n3r_over_the_permittivity": {"light_polarised": "at θ = 58° from z and φ = 45° from x", "field": "at θ = 42° from z and φ = 45° from x", "refractive_index": 1.914, "r_pm_per_V": 0.31, "electrons_part_pm_per_V": 0.15, "ions_part_pm_per_V": 0.17, "clamped_permittivity_along_the_field": 11.9, "vibrations_that_give_most": [{"frequency_cm-1": 235, "part_pm_per_V": 0.18, "kinetic_energy": "82% on O"}, {"frequency_cm-1": 191, "part_pm_per_V": -0.16, "kinetic_energy": "47% on La, 28% on Ge and 25% on O"}]}, "r_pm_per_V": {"r41": -0.31, "r63": -0.24}, "electrons_parts_pm_per_V": {"r41": -0.13, "r63": -0.13}, "ions_parts_pm_per_V": {"r41": -0.18, "r63": -0.11}, "refractive_indices_for_light_polarised": {"across c": 1.929, "along c": 1.878}}, "ground_state": {"method": "r²SCAN", "program": "dft", "energy_above_hull_meV_per_atom": 0, "magnetic_order": "none"}, "notes_on_the_results": {"notes": ["The electrons' response keeps r²SCAN's own gap, which is about 4.9 eV on its k-mesh, though a mesh can miss the band edges. The cell is clamped, as above its acoustic resonances, so the part that a piezoelectric strain adds is left out.", "The product n³r is largest for about the same light and field as r."]}, "run_times": {"this_property": ["r²SCAN DFPT Raman tensors and χ⁽²⁾ with their ground state (24 atoms, 16 k-points, 36-point k-mesh for the density and further k-points of its own for the field's response): 51 s on 16 vCPUs (AMD EPYC).", "r²SCAN DFPT Γ-point phonons, permittivity and Born charges with their ground state (24 atoms, 45 k-points, further k-points of its own for the field's response): 57 s on 16 vCPUs (AMD EPYC).", "Together these used 29 vCPU-minutes."]}}